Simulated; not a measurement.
{"formula": "RbBeAsO4", "space_group": "Pna2_1", "property": "electric field gradients and quadrupole couplings", "method": {"name": "r²SCAN", "program": "dft", "known_error": "In our tests on 74 crystals, 83 quadrupole couplings of various elements lay typically 10% from the measured ones, and within 25% four times in five, though small ones can be far off."}, "notes": ["The gradients are for atoms at rest. Vzz is the tensor's principal value of largest size. A coupling is the size of eQVzz/h, for the isotope's tabulated quadrupole moment Q (Stone, IAEA, INDC(NDS)-0833, 2021). A site's number counts its element's sites in the structure's order.", "The remaining notes are on the crystal's structure and ground state.", "The gap in r²SCAN is typically 20 to 30% too narrow, by our tests."], "caution": "Some of these results are doubtful; see the notes after them.", "values": {"sites": {"Rb": {"Vzz_1e21_V_per_m2": 5.54, "asymmetry": 0.84, "isotope": "87Rb", "quadrupole_coupling_size_MHz": 17.9, "highest_NQR_line_MHz": 9.94}, "Be": {"Vzz_1e21_V_per_m2": 0.106, "asymmetry": 0.36, "isotope": "9Be", "quadrupole_coupling_size_MHz": 0.136, "highest_NQR_line_MHz": 0.069}, "As": {"Vzz_1e21_V_per_m2": 1.33, "asymmetry": 0.32, "Vzz_axis": "towards a neighbouring O", "isotope": "75As", "quadrupole_coupling_size_MHz": 10.0, "highest_NQR_line_MHz": 5.09}, "O1": {"Vzz_1e21_V_per_m2": 13.4, "asymmetry": 0.04, "isotope": "17O", "quadrupole_coupling_size_MHz": 8.33, "highest_NQR_line_MHz": 2.5}, "O2": {"Vzz_1e21_V_per_m2": 12.9, "asymmetry": 0.16, "isotope": "17O", "quadrupole_coupling_size_MHz": 8.0, "highest_NQR_line_MHz": 2.39}, "O3": {"Vzz_1e21_V_per_m2": 13.2, "asymmetry": 0.16, "isotope": "17O", "quadrupole_coupling_size_MHz": 8.18, "highest_NQR_line_MHz": 2.44}, "O4": {"Vzz_1e21_V_per_m2": 13.0, "asymmetry": 0.17, "isotope": "17O", "quadrupole_coupling_size_MHz": 8.02, "highest_NQR_line_MHz": 2.39}}}, "structure": {"cell": {"a": 8.979, "b": 8.808, "c": 5.101}, "sites": [["Rb", "4a", 0.0046, 0.2045, 0], ["Be", "4a", 0.1814, 0.4094, 0.4924], ["As", "4a", 0.183, 0.5836, 0.9908], ["O", "4a", -0.0016, 0.6049, 0.9836], ["O", "4a", 0.241, 0.4433, 0.7885], ["O", "4a", 0.2441, 0.2477, 0.3839], ["O", "4a", 0.2425, 0.5445, 0.2971]], "relaxed_in": "r²SCAN", "starting_structure": "a guess, made by putting other elements into another crystal's structure, and relaxing or resizing it with learned potentials"}, "ground_state": {"method": "r²SCAN", "program": "dft", "energy_above_hull_meV_per_atom": 0, "magnetic_order": "none"}, "notes_on_the_results": {"notes": ["By Löwdin's projections, As's p orbital along the axis of Vzz holds 0.67 electrons, and the two across it 0.67 each on average. These counts move charge from anions to cations, so they compare only between sites with like neighbours, and to about 0.03 electron. In our tests an imbalance of under 0.2 electron followed the gradient poorly.", "Where the asymmetry is near 1, Vzz's sign and axis say little."]}, "run_times": {"this_property": ["r²SCAN single point with electric field gradients (28 atoms, 90 k-points): 7 s on 16 vCPUs (AMD EPYC).", "r²SCAN single point (28 atoms, 90 k-points): 25 s on 16 vCPUs (Intel Xeon).", "Together these used 8.5 vCPU-minutes."]}}